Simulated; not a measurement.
{"formula": "La2Ir4AlGe3", "space_group": "P-4m2", "property": "Bader charges", "method": {"name": "r²SCAN, with Bader's analysis of the density", "program": "our DFT code", "known_error": "In our tests on over 100 crystals, our DFT code's and VASP's mean charges of an element differed by 0.01 e in the median, and by about 0.3 e at most, in perchlorates, where our DFT code's match a calculation with all the electrons."}, "notes": ["Sites are numbered by element in the order of the structure's list, and are given only where an element's atoms differ by 0.05 e or more.", "A Bader charge is not an oxidation state: in a salt it's usually smaller, and in an alloy it also counts how the atoms share the space.", "Our own script averages the atoms' charges, and gives any maximum of the density on a bond between two like atoms of a non-metal or metalloid to those atoms.", "Electrons between the atoms, as in an electride, count as an atom's unless the density has a maximum there.", "The values leave out spin–orbit coupling."], "values": {"mean_charges_e": {"La": 1.63, "Ir": -1.45, "Al": 1.88, "Ge": 0.22}, "charges_of_unlike_sites_e": {"Ir1": -0.85, "Ir2": -0.86, "Ir3": -2.05, "Ge1": 0.17, "Ge2": 0.25}, "mean_basin_volumes_Å3": {"La": 20.1, "Ir": 23.8, "Al": 6.8, "Ge": 14.8}}, "structure": {"cell": {"a": 4.239, "c": 10.389}, "sites": [["La", "2g", 0, 0.5, 0.2519], ["Ir", "1a", 0, 0, 0], ["Ir", "1b", 0.5, 0.5, 0], ["Ir", "2g", 0, 0.5, 0.632], ["Al", "1c", 0.5, 0.5, 0.5], ["Ge", "1d", 0, 0, 0.5], ["Ge", "2g", 0, 0.5, 0.872]], "relaxed_in": "r²SCAN", "starting_structure": "a calculated one from the Alexandria database"}, "ground_state": {"method": "r²SCAN", "program": "our DFT code", "energy_above_hull_meV_per_atom": 27, "magnetic_order": "none"}, "run_times": {"this_property": ["Our DFT code, r²SCAN single point with Bader charges (10 atoms, 486 k-points): 42 s on 4 vCPUs (AMD EPYC)."]}}